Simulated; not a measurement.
{"formula": "Sc6RuRh5", "space_group": "Cmmm", "property": "electric field gradients and quadrupole couplings", "method": {"name": "r²SCAN", "program": "dft", "known_error": "In our tests on 74 crystals, 83 quadrupole couplings of various elements lay typically 10% from the measured ones, and within 25% four times in five, though small ones can be far off."}, "notes": ["The gradients are for atoms at rest. Vzz is the tensor's principal value of largest size. A coupling is the size of eQVzz/h, for the isotope's tabulated quadrupole moment Q (Stone, IAEA, INDC(NDS)-0833, 2021). A site's number counts its element's sites in the structure's order."], "caution": "Some of these results are doubtful; see the notes after them.", "structure": {"cell": {"a": 4.531, "b": 13.587, "c": 6.419}, "sites": [["Sc", "4k", 0, 0, 0.2474], ["Sc", "8n", 0, 0.3346, 0.2485], ["Ru", "2b", 0.5, 0, 0], ["Rh", "2c", 0.5, 0, 0.5], ["Rh", "4i", 0, 0.1672, 0], ["Rh", "4j", 0, 0.1672, 0.5]], "relaxed_in": "r²SCAN", "starting_structure": "a calculated one from the Alexandria database"}, "values": {"sites": {"Sc1": {"Vzz_1e21_V_per_m2": -0.36, "asymmetry": 0.77, "Vzz_axis": "along a", "isotope": "45Sc", "quadrupole_coupling_size_MHz": 1.9, "highest_NQR_line_MHz": 0.382}, "Sc2": {"Vzz_1e21_V_per_m2": 0.19, "asymmetry": 0.77, "Vzz_axis": "along a", "isotope": "45Sc", "quadrupole_coupling_size_MHz": 1.01, "highest_NQR_line_MHz": 0.203}, "Ru": {"Vzz_1e21_V_per_m2": -0.87, "asymmetry": 0.56, "isotope": "101Ru", "quadrupole_coupling_size_MHz": 9.73, "highest_NQR_line_MHz": 2.77}, "Rh1": {"Vzz_1e21_V_per_m2": -3.75, "asymmetry": 0.17}, "Rh2": {"Vzz_1e21_V_per_m2": 2.23, "asymmetry": 0.06}, "Rh3": {"Vzz_1e21_V_per_m2": 0.3, "asymmetry": 0.71}}}, "ground_state": {"method": "r²SCAN", "program": "dft", "energy_above_hull_meV_per_atom": 0, "magnetic_order": "none"}, "notes_on_the_results": {"notes": ["At Sc1, a coarser mesh of k-points changes the gradient by 7%.", "At Sc2, a coarser mesh of k-points changes the gradient by 10%.", "At Ru, Rh1, Rh2 and Rh3, a coarser mesh of k-points may change the gradient by up to a quarter, or by 0.04 × 10²¹ V/m² where it is small."]}, "run_times": {"this_property": ["r²SCAN single point with electric field gradients (12 atoms, 960 k-points): 18 s on 16 vCPUs (AMD EPYC).", "r²SCAN single point with electric field gradients (12 atoms, 432 k-points): 30 s on 4 vCPUs (AMD EPYC).", "Together these used 6.8 vCPU-minutes."]}}